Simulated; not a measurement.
{"formula": "Sr3Cu4Zn4", "space_group": "C2/m", "property": "plasma frequency and Fermi velocity", "method": {"name": "r²SCAN", "program": "The DFT code and BoltzTraP2 26.3.1", "known_error": "In our tests on 28 metals, its plasma frequencies missed the measured ones by 13% in the median and were mostly too high, most of all in the magnets Fe and FeSn, at 1.7 and 2.6 times the measured."}, "notes": ["BoltzTraP2 interpolated the bands from 1826 irreducible k-points. The sums over the Fermi surface are at 300 K, without spin–orbit coupling. The plasma frequency is Drude's, unscreened. All electrons are taken to have one mean free path λ, which isn't calculated. Correlations that make electrons heavier are left out."], "structure": {"cell": {"a": 24.958, "b": 4.316, "c": 4.458, "beta": 99.26}, "sites": [["Sr", "2a", 0, 0, 0], ["Sr", "4i", 0.3481, 0, 0.8607], ["Cu", "4i", 0.103, 0, 0.5873], ["Cu", "4i", 0.2486, 0, 0.1919], ["Zn", "4i", 0.2059, 0, 0.6596], ["Zn", "4i", 0.4472, 0, 0.4516]], "relaxed_in": "r²SCAN", "starting_structure": "a calculated one from the Alexandria database"}, "values": {"plasma_frequency_eV": 4.62, "rms_fermi_velocity_1e5_m_per_s": 5.91, "resistivity_times_mean_free_path_1e-16_ohm_m2": 14.6, "lowest_plasma_frequency_eV": 4.1, "highest_plasma_frequency_eV": 4.95, "resistivity_times_mean_free_path_along_best_axis_1e-16_ohm_m2": 12.4, "resistivity_times_mean_free_path_along_worst_axis_1e-16_ohm_m2": 17.6}, "ground_state": {"method": "r²SCAN", "program": "dft", "energy_above_hull_meV_per_atom": 50, "magnetic_order": "none"}, "notes_on_the_results": {"notes": ["The plasma frequency is 4.95 eV along b, 4.77 at 13° from the normal to the bc plane and 4.10 at 13° from c, with a root mean square of 4.62. On their own k-mesh, these sums have 0.50 states per eV and atom at the Fermi level.", "The resistivity times λ is 12.4 × 10⁻¹⁶ Ω m² along b, 14.8 at 18° from the normal to the bc plane and 17.6 at 18° from c, with a harmonic mean of 14.6."]}, "run_times": {"this_property": ["r²SCAN single point with band energies, 8 runs (11 atoms, 200 k-points): from 15 s (bands at 95 k-points) to 32 s (bands at 913 k-points) on 16 vCPUs, summing to 3.1 min.", "BoltzTraP2, band interpolation and Boltzmann transport, 4 runs (11 atoms, 10 bands): from 7 s (95 irreducible k-points) to 25 s (1,826 irreducible k-points) on 4 vCPUs (AMD EPYC), summing to 53 s.", "Together these used 54 vCPU-minutes."]}}